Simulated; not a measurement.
{"formula": "CoRh2Pt", "space_group": "P4/mmm", "property": "optical response and colour of a metal", "method": {"name": "r²SCAN", "program": "dft", "known_error": "In our tests on 21 metals, its reflectance near 633 nm missed the measured one by 4 percentage points in the median, but by 19 to 28 in copper, TiN and AuAl₂, and in an earlier test by 38 in VN."}, "notes": ["The spectrum is that of independent particles, without local fields or spin–orbit coupling. The free electrons' damping isn't calculated, but taken as 0.1 eV. The transitions between bands are smeared by 0.1 eV, and their lifetimes, which would smooth peaks and dips, are left out.", "A reflectance is a flat surface's at normal incidence, and the colour is that of its mirror reflection in daylight. They and ε are means over polarisations. The film is free-standing and has that mean ε, and the sunlight is AM1.5G. The sphere is far smaller than the wavelength, and a value for a range is a mean over photon energy.", "These are the figures of the magnetic order that is given, and can change much with that order. The plasma energy and colour can be far off if the moments are false.", "The lowest plasmon is taken as the first energy at which ε₁ rises through zero with an ε₂ under 2, or under 5 if that zero is sharp.", "The remaining notes are on the crystal's structure and ground state.", "r²SCAN puts the magnetic metals Cr, Fe and Co too low in energy beside many of their compounds, so one that has been made can seem unstable, most of all where that element is among its competing phases.", "r²SCAN can give a metal moments that are too large, or that the real one lacks, and can choose the wrong order."], "structure": {"cell": {"a": 3.825, "c": 3.738}, "sites": [["Co", "1a", 0, 0, 0], ["Rh", "2e", 0, 0.5, 0.5], ["Pt", "1c", 0.5, 0.5, 0]], "relaxed_in": "r²SCAN", "starting_structure": "a calculated one from the Alexandria database"}, "values": {"unscreened_plasma_energy_of_free_electrons_eV": 6.99, "least_unscreened_plasma_energy_over_polarisations_eV": 6.64, "polarisation_of_plasmon_and_onset": "along c", "lowest_plasmon_eV": null, "interband_onset_eV": null, "reflectance_percent": {"450 nm": 73, "550 nm": 74, "633 nm": 76, "650 nm": 76}, "permittivity_at_633_nm": {"ε1": -24, "ε2": 31}, "interband_ε2": {"0.5 eV": 88, "0.75 eV": 81, "1 eV": 74, "1.25 eV": 56, "1.5 eV": 44, "2 eV": 29, "3 eV": 14, "5 eV": 5.0}, "plasmonic_quality_−ε1/ε2_at_633_nm": 0.76, "colour_CIELAB": {"L*": 89, "a*": 1, "b*": 1, "C*": 1}, "sunlight_absorbed_by_an_opaque_piece_percent": 23, "daylight_through_a_10_nm_film_percent": 13, "width_of_hyperbolic_range_eV": 0.0, "absorption_of_a_small_sphere_in_water_um2_per_um3": {"400 to 700 nm": 8.9, "700 to 1350 nm": 2.2}, "mean_interband_ε2_from_800_to_2500_nm": 67}, "ground_state": {"method": "r²SCAN", "program": "dft", "energy_above_hull_meV_per_atom": 5, "magnetic_order": "ferromagnetic"}, "notes_on_the_results": {"notes": ["The free electrons' plasma energy is 6.99 eV (6.6 across c and 7.6 along c). The plasmon is given for light polarised along c, where the crystal conducts best. That polarisation's ε₁ first rises through zero at 8.45 eV, but with an ε₂ of 2.3 that is too damped to count as a plasmon. With such a loss a zero counts only if its width is under a fifth of its energy, and this one's width is 4.20 eV. That polarisation has no plasmon up to 24 eV.", "For light polarised along c, the ε₂ of the transitions between bands is already over 1 at 0.3 eV, the lowest energy that is looked at, so no onset is given.", "The absorption of a small sphere of it in water has no strong, clear peak between 0.5 and 5 eV, but rises to 104 μm² per μm³ by 5 eV. The sphere's plasmon needs ε₁ near −3.5 and a small ε₂."]}, "run_times": {"this_property": ["r²SCAN single point with independent-particle optics (4 atoms, 3,744 k-points, 1,872-point k-mesh for the optics, 76 bands, k·p interpolation between the k-points, spin-polarised): 2.5 min on 4 vCPUs (AMD EPYC)."]}}